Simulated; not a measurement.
{"formula": "CuAuZn5", "space_group": "Imma", "property": "Bader charges", "method": {"name": "r²SCAN, with Bader's analysis of the density", "program": "our DFT code", "known_error": "In our tests on over 100 crystals, our DFT code's and VASP's mean charges of an element differed by 0.01 e in the median, and by about 0.3 e at most, in perchlorates, where our DFT code's match a calculation with all the electrons."}, "notes": ["Sites are numbered by element in the order of the structure's list, and are given only where an element's atoms differ by 0.05 e or more.", "A Bader charge is not an oxidation state: in a salt it's usually smaller, and in an alloy it also counts how the atoms share the space.", "Our own script averages the atoms' charges, and gives any maximum of the density on a bond between two like atoms of a non-metal or metalloid to those atoms.", "Electrons between the atoms, as in an electride, count as an atom's unless the density has a maximum there.", "The values leave out spin–orbit coupling."], "values": {"mean_charges_e": {"Cu": -0.2, "Au": -0.78, "Zn": 0.2}, "charges_of_unlike_sites_e": {"Zn1": 0.17, "Zn2": 0.23, "Zn3": 0.17}, "mean_basin_volumes_Å3": {"Cu": 13.2, "Au": 22.4, "Zn": 13.7}}, "structure": {"cell": {"a": 7.722, "b": 8.094, "c": 6.67}, "sites": [["Cu", "4a", 0, 0, 0], ["Au", "4e", 0, 0.25, 0.3092], ["Zn", "4e", 0, 0.25, 0.6964], ["Zn", "8g", 0.25, 0.005, 0.25], ["Zn", "8i", 0.2054, 0.25, 0.9899]], "relaxed_in": "r²SCAN", "starting_structure": "a calculated one from the Alexandria database"}, "ground_state": {"method": "r²SCAN", "program": "our DFT code", "energy_above_hull_meV_per_atom": 50, "magnetic_order": "none"}, "run_times": {"this_property": ["Our DFT code, r²SCAN single point with Bader charges (14 atoms, 500 k-points): 33 s on 16 vCPUs (Intel Xeon)."]}}